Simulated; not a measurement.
{"formula": "MnZrCl6", "space_group": "R-3", "property": "effective masses", "method": {"name": "r²SCAN+U+rVV10 without spin–orbit coupling or phonons, as the bare bands' conductivity masses, averaged over each edge's carriers at 300 K", "program": "The DFT code and BoltzTraP2 26.3.1"}, "notes": ["A carrier's mass is the harmonic mean over directions.", "The distance to the next band is the least at one k-point, among the states within 0.1 eV of the edge.", "The moments are held in their order, which a real crystal may have lost at 300 K. Another order, even of nearly the same energy, can halve or double a heavy mass.", "These masses can depend strongly on the U, and with the same U two codes differed by a quarter in one of our tests. Real carriers in such a crystal may hop as small polarons, which are left out.", "The remaining notes are on the crystal's structure and ground state.", "In our tests on five chlorides and bromides, the gap in r²SCAN with a U was up to 1.5 eV too narrow.", "r²SCAN+U+rVV10 can choose the wrong magnetic order, or give one to a crystal that really has none."], "caution": "Some of these results are doubtful; see the notes after them.", "structure": {"cell": {"a": 6.213, "c": 17.171}, "sites": [["Mn", "3a", 0, 0, 0], ["Zr", "3b", 0, 0, 0.5], ["Cl", "18f", 0.0061, 0.3414, 0.2493]], "relaxed_in": "r²SCAN+U+rVV10 (U = 1.7 eV on Mn)", "starting_structure": "a calculated one from the Alexandria database"}, "values": {"electron_mass_mₑ": 3.7, "electron_masses_by_direction_mₑ": {"in the ab plane": 3.0, "along c": 7.6}, "electron_density_of_states_mass_mₑ": 9.1, "effective_density_of_conduction_states_at_300_K_per_cm3": 6.9e+20, "distance_to_the_next_conduction_band_of_its_spin_eV": 0.02, "hole_mass_mₑ": 5.0, "hole_masses_by_direction_mₑ": {"in the ab plane": 3.7, "along c": 18}, "hole_density_of_states_mass_mₑ": 8.3, "effective_density_of_valence_states_at_300_K_per_cm3": 6e+20, "distance_to_the_next_valence_band_of_its_spin_eV": 0.02}, "ground_state": {"method": "r²SCAN+U+rVV10", "program": "dft", "energy_above_hull_meV_per_atom": 23, "magnetic_order": "antiferromagnetic"}, "notes_on_the_results": {"notes": ["The magnetic cell is twice as large as the crystal's primitive cell. That folds the bands, so the next band can be the same one, brought from another wavevector.", "The remaining notes are on the crystal's structure and ground state.", "The crystal lies 23 meV per atom above another structure of this formula, one from our own calculations in space group R3."], "on_the_method": {"known_error": "We have no test on magnets or on bands as narrow as its electrons' and holes', whose masses depend strongly on the functional and the U, and whose real carriers often hop as small polarons."}}, "run_times": {"this_property": ["r²SCAN+U+rVV10 single point with band energies, 6 runs (16 atoms, 108 k-points, spin-polarised): from 5 s (bands at 1 k-point) to 62 s (bands at 320 k-points) on 16 vCPUs, summing to 2.9 min.", "BoltzTraP2, band interpolation and Boltzmann transport (16 atoms, 18 bands, 256 irreducible k-points): 6 s on 4 vCPUs (AMD EPYC).", "Together these used 46 vCPU-minutes."]}}